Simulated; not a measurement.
{"formula": "Sc3MoRu4", "space_group": "R-3m", "property": "relaxed structure and formation energy", "method": {"name": "r²SCAN", "program": "dft", "known_error": "On alloys and other crystals with few anions or none in our tests, it missed measured formation enthalpies by 0.05 eV per atom and volumes by 1.5% on average. Its competing phases and elements may have used any of our builds. Put on one zero, their energies agreed within 0.13 meV per atom in nine of ten, but about one magnetic run in fifty ended in another state."}, "notes": ["A learned potential took the relaxation's first steps, and DFT finished it. No distortion of lower symmetry was looked for, except any that an order of spins or orbitals brings, so the crystal may be unstable against one.", "The hull is built from a list of measured and predicted phases of these elements, in the same method. Most of those were relaxed by a learned potential and then loosely by DFT, which in a few left the potential's cell as it was.", "In our tests the cohesive energies of 22 transition metals missed by 0.4 eV per atom on average, and a compound carries its elements' errors in proportion.", "The states at the Fermi level are averaged over about 0.1 eV.", "A label such as Sc1 counts that element's sites, in the structure's order.", "The formation energy is relative to hcp Sc (ferromagnetic in r²SCAN, unlike the real metal; the moments lower that metal by about 40 meV per Sc atom), bcc Mo and hcp Ru.", "Our list of phases has no other structure of this formula, so none was compared."], "values": {"formation_energy_eV_per_atom": -0.508, "energy_above_hull_meV_per_atom": 0, "cohesive_energy_eV_per_atom": 5.87, "band_gap_eV": 0.0, "states_at_fermi_level_per_eV_per_atom": 0.33, "unenhanced_sommerfeld_coefficient_mJ_per_K2_per_mol_of_atoms": 0.77, "density_g_per_cm3": 8.32, "volume_Å3_per_atom": 15.84, "magnetic_order": "none", "dimensions_of_bonding": 3, "is_polar": false, "nearest_neighbours_Å": {"Mo–Ru": 2.62, "Sc–Ru": 2.66}, "neighbours": {"Sc1": "8 Ru (6 at 2.78 and 2 at 2.84 Å) and 6 Sc at 3.15 Å", "Sc2": "8 Ru at 2.66 to 2.83 Å, 3 Sc at 3.15 Å and 3 Mo at 3.18 Å", "Mo": "8 Ru (2 at 2.62 and 6 at 2.71 Å) and 6 Sc at 3.18 Å", "Ru1": "5 Sc (1 at 2.66, 3 at 2.79 and 1 at 2.84 Å), 3 Mo at 2.71 Å and 6 Ru (3 at 3.05 and 3 at 3.15 Å)", "Ru2": "1 Mo at 2.62 Å, 7 Sc (3 at 2.70, 3 at 2.78 and 1 at 2.83 Å) and 3 Ru at 3.15 Å"}, "lowest_mixture_of_other_formulas": [{"formula": "Sc5MoRu6", "space_group": "Immm", "share_of_atoms": 0.9, "formation_energy_eV_per_atom": -0.539, "structure_is_from": "Alexandria"}, {"formula": "MoRu3", "space_group": "P6_3/mmc", "share_of_atoms": 0.067, "formation_energy_eV_per_atom": -0.05, "structure_is_from": "the Materials Project"}, {"formula": "Mo", "share_of_atoms": 0.033}], "energy_above_that_mixture_meV_per_atom": -20}, "structure": {"cell": {"a": 4.478, "c": 21.885}, "sites": [["Sc", "3a", 0, 0, 0], ["Sc", "6c", 0, 0, 0.2513], ["Mo", "3b", 0, 0, 0.5], ["Ru", "6c", 0, 0, 0.1298], ["Ru", "6c", 0, 0, 0.3805]], "relaxed_in": "r²SCAN", "before_relaxation": {"source": "a guess, made by putting other elements into another crystal's structure, and relaxing or resizing it with learned potentials", "space_group": "R-3m", "cell": {"a": 4.479, "c": 21.958}, "sites": [["Sc", "3a", 0, 0, 0], ["Sc", "6c", 0, 0, 0.2524], ["Mo", "3b", 0, 0, 0.5], ["Ru", "6c", 0, 0, 0.1305], ["Ru", "6c", 0, 0, 0.3805]]}}, "notes_on_the_results": {"notes": ["The relaxed crystal is itself among the listed phases, one built by analogy with a form of CeSc₃Ru₄.", "No lower state came from starting with parallel or opposed spins."]}, "run_times": {"relaxation_and_ground_state": ["The learned potential PET-MAD, first guess at the structure, which DFT may not use (8 atoms): 18 s on 4 vCPUs (AMD EPYC).", "r²SCAN single point, 7 runs: from 6 s (8 atoms, 256 k-points, light settings) to 30 s (16 atoms, 128 k-points, spin-polarised, light settings) on 4 vCPUs (AMD EPYC), summing to 92 s.", "r²SCAN single point, 2 runs (16 atoms, 128 k-points, spin-polarised, light settings): 15 s each on 16 vCPUs (AMD EPYC).", "r²SCAN relaxation (8 atoms, 338 k-points, 6 steps): 20 s on 4 vCPUs (AMD EPYC).", "r²SCAN single point with band energies (8 atoms, 392 k-points, bands at 180 k-points): 9 s on 16 vCPUs (AMD EPYC).", "Together these used 19 vCPU-minutes."]}}